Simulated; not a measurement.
{"formula": "CsSbClF3", "space_group": "I-42m", "property": "Seebeck coefficient against doping and temperature", "of": {"carriers": "electrons"}, "method": {"name": "Boltzmann equation at a constant relaxation time, on HSE06's bands with spin–orbit coupling, as our own script fitted them to its levels and r²SCAN's", "program": "The DFT code and BoltzTraP2 26.3.1", "known_error": "In our only tests with gaps over 1 eV in r²SCAN, on three oxides and TiCoSb, whose gaps reach 2.2 eV, it fell short of all 14 measured coefficients, typically by a third."}, "notes": ["BoltzTraP2 interpolated the bands from 61 k-points that symmetry leaves distinct, and misses further points near the edges by about 1 meV.", "Each mass is that of one parabolic band with as many electrons and the same conductivity or Seebeck coefficient.", "While one sign of carrier conducts, the coefficient depends on how the relaxation time changes with energy, and not on its length. The second set of values has scattering in proportion to the density of states, which in doped crystals missed measurements by more, nearly always falling short, and sometimes had the wrong sign.", "The highest power factor is sought among the dopings of 10¹⁷ to 10²¹ per cm³ that give the coefficient the carriers' own sign, and leave the Fermi level within 0.5 eV of the gap.", "Doping only moves the Fermi level in the static crystal's bands, which is crude at 10²¹ per cm³. Phonon drag and polarons are left out, and whether the crystal can be so doped or so heated isn't calculated.", "The remaining notes are on the crystal's structure and ground state.", "The gap of a halide in r²SCAN is typically 25 to 35% too narrow, by our tests.", "With spin–orbit coupling a gap in r²SCAN is usually too narrow, so it needn't be nearer the real one than the gap without."], "caution": "Some of these results are doubtful; see the notes after them.", "values": {"net_doping_per_cm3": [1e+18, 1e+19, 1e+20, 1e+21], "seebeck_coefficient_microvolt_per_K": {"300 K": [-650, -452, -257, -82], "600 K": [-714, -516, -318, -119], "900 K": [-745, -547, -348, -149]}, "seebeck_coefficient_with_scattering_by_density_of_states_microvolt_per_K": {"300 K": [-613, -415, -226, -104], "600 K": [-711, -513, -317, -129], "900 K": [-742, -543, -345, -142]}, "seebeck_coefficient_by_axis_microvolt_per_K": {"a": {"300 K": [-650, -452, -258, -82], "600 K": [-714, -516, -318, -119], "900 K": [-745, -547, -348, -149]}, "c": {"300 K": [-603, -406, -214, -33], "600 K": [-682, -484, -288, -116], "900 K": [-731, -533, -336, -152]}}, "conductivity_over_relaxation_time_1e18_per_ohm_m_s": {"300 K": [0.016, 0.16, 1.5, 14], "600 K": [0.014, 0.14, 1.4, 13], "900 K": [0.013, 0.13, 1.3, 12]}, "conductivity_over_relaxation_time_by_axis_1e18_per_ohm_m_s": {"a": {"300 K": [0.023, 0.23, 2.3, 21], "600 K": [0.021, 0.21, 2.1, 20], "900 K": [0.02, 0.2, 2.0, 18]}, "c": {"300 K": [0.00072, 0.0071, 0.065, 0.36], "600 K": [0.00047, 0.0047, 0.045, 0.34], "900 K": [0.00039, 0.0039, 0.038, 0.34]}}, "fermi_level_above_the_conduction_band_bottom_eV": {"300 K": [-0.13, -0.07, -0.01, 0.09], "600 K": [-0.32, -0.2, -0.08, 0.09], "900 K": [-0.52, -0.34, -0.15, 0.06]}, "conductivity_mass_in_electron_masses": {"300 K": [1.8, 1.8, 1.8, 2.0], "600 K": [2.0, 2.0, 2.0, 2.1], "900 K": [2.1, 2.1, 2.1, 2.3]}, "seebeck_mass_in_electron_masses": {"300 K": [3.4, 3.4, 3.3, 2.9], "600 K": [2.8, 2.8, 2.7, 2.2], "900 K": [2.3, 2.3, 2.3, 2.0]}, "highest_power_factor_over_relaxation_time_1e10_W_per_m_K2_s": {"300 K": 13, "600 K": 22, "900 K": 29}, "doping_at_that_power_factor_per_cm3": {"300 K": 4e+20, "600 K": 5e+20, "900 K": 7e+20}, "seebeck_coefficient_at_that_power_factor_microvolt_per_K": {"300 K": -153, "600 K": -179, "900 K": -182}, "gap_of_these_bands_eV": 4.59}, "structure": {"cell": {"a": 9.898, "c": 11.705}, "sites": [["Cs", "4d", 0, 0.5, 0.25], ["Cs", "4e", 0, 0, 0.1964], ["Sb", "8i", 0.2105, 0.2105, 0.459], ["Cl", "8f", 0.2912, 0, 0], ["F", "8i", 0.2209, 0.2209, 0.8148], ["F", "16j", 0.0316, 0.2243, 0.3829]], "relaxed_in": "r²SCAN", "starting_structure": "a measured one from the Crystallography Open Database"}, "ground_state": {"method": "r²SCAN", "program": "dft", "energy_above_hull_meV_per_atom": 0, "magnetic_order": "none"}, "notes_on_the_results": {"notes": ["The bands are r²SCAN's, corrected by a fit to HSE06's own levels at 34 k-points. Near the edges the fit misses a point that is left out of it by about 1 meV, on average.", "The bands have a gap of 4.59 eV, against a gap of 3.96 eV in r²SCAN with spin–orbit coupling.", "Within 0.3 eV of their bottom, the conduction bands have minima at the zone-boundary point k = (0, 0, 1) (one valley) and at the zone-boundary point k = (0, 0, 1) (one valley, 0.17 eV higher). Here k is in the reciprocal axes of the conventional cell. Valleys with a barrier of under 15 meV between them count as one.", "The values without an axis are for grains of all orientations side by side. It can conduct under 5% as well along c as it does at best, so the coefficient there is of little use."]}, "run_times": {"this_property": ["r²SCAN+SOC single point with band energies, 5 runs (24 atoms, 16 k-points): from 13 s (bands at 7 k-points) to 52 s (bands at 56 k-points) on 16 vCPUs, summing to 2.7 min.", "Gaussian-process model of a hybrid's correction to the bands, 3 runs: 1 to 2 s each on 4 vCPUs (AMD EPYC), summing to 4 s.", "HSE06+SOC single point with band energies, 4 runs (24 atoms, 2×2×2 k-mesh, light settings): from 2.8 min (bands at 6 k-points) to 7.1 min (bands at 9 k-points) on 32 vCPUs (Intel Xeon), summing to 17 min.", "BoltzTraP2, band interpolation and Boltzmann transport (24 atoms, 16 bands, 61 irreducible k-points): 3 s on 4 vCPUs (AMD EPYC).", "BoltzTraP2, band interpolation and search for valleys (24 atoms, 16 bands, 61 irreducible k-points): 1 s on 4 vCPUs (AMD EPYC).", "Together these used 9.6 vCPU-hours."]}}